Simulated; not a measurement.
{"formula": "Cr2BrCl3", "space_group": "Pm", "property": "magnetic ordering temperature, exchange couplings and magnons", "method": {"name": "r²SCAN+U+rVV10 (U = 1 eV on Cr) fit to collinear orders' energies, with a classical Monte Carlo", "program": "The DFT code and UppASD 6.0.2", "known_error": "On oxides and fluorides with a U it was mostly too low, and came within a quarter of the measured ordering temperature for 7 of 9 in our first test but only 1 of 11 in a second, where it gave 0.1 to 2 times the measured one, and it was far too high for a ferromagnetic iodide."}, "notes": ["These values belong to the calculated collinear order, which may well not be the real one, and another order would have others.", "The couplings are from the energies of collinear orders, with the relaxed crystal held. 27 runs were made, in cells of up to 24 atoms. The k-meshes have 18 to 64 points. The order's distortion, which is averaged out of the structure, is left out of these runs too. It lowers the calculated order, so the model can understate that order's stability and its ordering temperature.", "The model leaves out anisotropy, which can hold a collinear order against a small gain.", "The Curie–Weiss temperature is much rougher than an ordering temperature, and can have the wrong sign where couplings compete.", "A coupling's neighbours are the number of such pairs that an atom of its first site has, on average.", "With the same couplings, quantum spins S would have mean-field and Curie–Weiss temperatures (S + 1)/S times as large as these classical ones.", "With a U the couplings and magnons may still be too strong. Classical spins order too low, which can hide that in the temperature.", "An element's sites are numbered as they come in the structure.", "The remaining notes are on the crystal's structure and ground state.", "In our tests on five chlorides and bromides, the gap in r²SCAN with a U was up to 1.5 eV too narrow.", "r²SCAN+U+rVV10 can choose the wrong magnetic order, or give one to a crystal that really has none."], "caution": "Some of these results are doubtful; see the notes after them.", "structure": {"cell": {"a": 6.615, "b": 3.492, "c": 7.142, "beta": 120.11}, "sites": [["Cr", "1a", 0, 0, 0], ["Cr", "1b", 0.5008, 0.5, 0.5061], ["Br", "1a", 0.5168, 0, 0.2586], ["Cl", "1a", 0.4937, 0, 0.7333], ["Cl", "1b", 0.9997, 0.5, 0.7684], ["Cl", "1b", 0.9993, 0.5, 0.2312]], "relaxed_in": "r²SCAN+U+rVV10 (U = 1 eV on Cr)", "starting_structure": "a calculated one from the Open Quantum Materials Database"}, "values": {"neel_temperature_K": null, "mean_field_temperature_K": null, "curie_weiss_temperature_K": -84, "model_keeps_the_order": false, "magnon_bandwidth_meV": null, "mean_spins_with_what_they_induce_μB": {"Cr1": 4.0, "Cr2": 4.0}, "chief_couplings": [{"pair": "Cr1–Cr1", "distance_Å": 3.49, "neighbours": 2, "spins": "opposed", "J_meV": -4.14}, {"pair": "Cr1–Cr1", "distance_Å": 6.61, "neighbours": 2, "spins": "opposed", "J_meV": 0.2}, {"pair": "Cr2–Cr2", "distance_Å": 3.49, "neighbours": 2, "spins": "opposed", "J_meV": -6.32}, {"pair": "Cr2–Cr2", "distance_Å": 6.61, "neighbours": 2, "spins": "opposed", "J_meV": 0.15}, {"pair": "Cr2–Cr2", "distance_Å": 6.98, "neighbours": 2, "spins": "parallel", "J_meV": -0.56}, {"pair": "Cr1–Cr2", "distance_Å": 3.84, "neighbours": 2, "spins": "half opposed", "J_meV": -2.67}, {"pair": "Cr1–Cr2", "distance_Å": 3.88, "neighbours": 2, "spins": "half opposed", "J_meV": -2.92}, {"pair": "Cr1–Cr2", "distance_Å": 6.24, "neighbours": 2, "spins": "half opposed", "J_meV": 0.08}]}, "ground_state": {"method": "r²SCAN+U+rVV10", "program": "dft", "energy_above_hull_meV_per_atom": 5, "magnetic_order": "antiferromagnetic"}, "notes_on_the_results": {"notes": ["They are fitted to E = −Σ J e·e over pairs of unit vectors, so a positive J favours parallel spins. There are 16 couplings, out to 7.1 Å, which take in those of longer bonds. Of the couplings, 8 are too small to tell from none, and taken as none. The fit misses the energies by 0.11 meV per spin, where those energies span 16 meV per spin. With only 7 of the couplings it misses by 0.24, so the others may be standing in for something else, and the results are rough.", "All of one atom's couplings add up to: Cr1 +7.88, Cr2 +11.2 meV. In such a sum each counts as positive where it favours this order. In the model, parallel spins lie 16 meV per spin above this order, with the structure held.", "Cooled in UppASD, the model ends in a spiral or canted state, 1.2 meV per spin below this order. That gain is 20.7% of the cooled state's energy. In that state the Cr1–Cr2 pairs at 3.84 Å that are parallel in this order have a mean cosine of −0.31, and the Cr1–Cr2 pairs at 3.88 Å that are parallel in this order have a mean cosine of −0.31.", "In a classical Monte Carlo (UppASD) the cooled state orders at 16 K, against 48 K in mean field. Since that state isn't the collinear order that was calculated, neither of its temperatures is given as a value.", "The remaining notes are on the crystal's structure and ground state.", "In its magnetic order, a distortion strains the crystal by up to 0.5%, which is averaged out in the structure that is given."]}, "run_times": {"this_property": ["r²SCAN+U+rVV10 single point, 12 runs (spin-polarised): from 10 s (12 atoms, 32 k-points) to 28 s (24 atoms, 18 k-points) on 16 vCPUs, summing to 4.1 min.", "r²SCAN+U+rVV10 single point, 15 runs (spin-polarised): from 10 s (6 atoms, 64 k-points) to 49 s (12 atoms, 36 k-points) on 4 vCPUs, summing to 5.7 min.", "UppASD, classical Heisenberg Monte Carlo temperature scan with the model's ground state (4 spins and 22 couplings per cell, supercells of some thousands of spins): 22 s on 16 vCPUs (Intel Xeon).", "Together these used 94 vCPU-minutes."]}}